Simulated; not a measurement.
{"subject": "Diffusion of one Pd adatom on monolayer MoS₂", "series": ["Adatoms on monolayer MoS₂, in which the adatom changes", "Pd adatoms on free-standing monolayers, in which the monolayer changes"], "substrate": "The cell has Mo₁₆S₃₂ and one adatom, in 12.69 × 12.69 Å at 60°, and is 18.6 Å high. The sheet is free-standing, with no atom held, and its unstrained r²SCAN+rVV10 lattice constant is 3.172 Å. The clean slab was relaxed in each semilocal method, also from one random shake, which found nothing lower by over 0.02 eV.", "method": {"r²SCAN+rVV10": "Plane-wave PAW in the DFT code, with a cutoff of 450 eV (the middle of a smooth one), 2 × 2 k-points centred on Γ, Gaussian smearing of 0.01 eV extrapolated to zero, and a dipole correction. Spin is collinear, with a free moment. Each site and saddle is converged to 0.03 eV/Å on DFT's own forces, and each saddle's DFT curvature along its path is negative or nearly zero, unless a doubt says otherwise. Forces had an SCF tolerance of 1e-6 eV an atom, which is looser than the default. Each energy had the default, and the program's search for lower electronic states.", "rev-vdW-DF2": "Converged in the same way at its own lattice constant (-0.1%), with a cutoff of 420 eV. Its points began at r²SCAN+rVV10's, and it had no search of its own for other sites or paths.", "PBEsol": "Converged in the same way at its own lattice constant (-1.0%), with a cutoff of 420 eV. Its points began at r²SCAN+rVV10's, and it had no search of its own for other sites or paths.", "HSE06+D3(BJ)": "Single points on r²SCAN+rVV10's structures, at 420 eV, with the search for lower electronic states. D3 has its published weights, under which its coefficients can jump along a path, so the barriers are HSE06's without it. Only each route's highest saddle was repeated.", "search": "The learned potential PET-MAD-S v1.6.0 and then PET-OMAD-S v1.0.0, corrected to this case's 15 r²SCAN+rVV10 points, proposed the structures. From 6 unlike places it found 3 sites and traced 2 paths between sites. Exchange with the surface's atoms isn't covered. Every energy here is DFT's, but which sites a saddle joins, and the stability of each point in other directions, rest on that corrected potential.", "left_out": "The energies have no zero-point or thermal part, and no spin–orbit coupling. The cell is neutral, and the surface has no defects but those named."}, "known_errors": ["Against 87 measured barriers on flat faces, mostly of metals, r²SCAN+rVV10's median error is 26% (0.08 eV), more often too high than too low, which misses our mark of 20%. Between cases that share an adatom or a substrate and differ by over 0.1 eV, it has the right order in 169 of 186 pairs, with a mean error of 47% of the mean difference. The measurements have errors too, and those of different laboratories sometimes differ severalfold. Only 9 of them aren't on metals (Ge(001), Si(001), TiO2(110), graphene), and there the median error is 31% (0.09 eV), or 26% in PBEsol.", "Against 26 measured adsorption energies of metal atoms, nearly all on metals, r²SCAN+rVV10's median error is 26% (0.53 eV; always guessing the measured median gives 15%), and it binds too strongly in 21. That misses our mark of 10%.", "A harder search from other starts, begun on another potential, was made for 10 random cases of this sort. It changed 1 of 8 barriers by over 0.03 eV (+0.03 eV), and 1 more had a value in only one of the searches. Rearranged structures are only met by chance, and it met one over 0.1 eV below the usual search's lowest in none of those cases. In one its lowest site was 0.4 eV (15%) higher.", "In 5 random cases on sheets, a wider cell changed barriers by a mean of 0.01 eV (2% of their mean size) and at most 0.02 eV, and adsorption energies by a mean of 0.03 eV (1% of their mean size) and at most 0.08 eV. In 1 case the larger cell gave no barrier."], "meanings": "An adsorption energy is from the clean slab and the free atom, and is negative where the atom binds. A barrier for hopping is the highest saddle on the lowest route that was found from the adatom's lowest site to a copy of it, less that site's energy. A structure counts as rearranged, and not as a site, if an atom of the slab has left its place, or if the adatom lies over 2 Å below where it would touch the slab from above (by covalent radii).", "energies_eV": {"barrier for hopping, in the easiest direction": {"r²SCAN+rVV10": 0.421, "rev-vdW-DF2": 0.387, "PBEsol": 0.502, "HSE06": 0.34}, "adsorption energy": {"r²SCAN+rVV10": -2.643, "rev-vdW-DF2": -2.337, "PBEsol": -2.782, "HSE06+D3(BJ)": -2.274}}, "agreement_between_methods": ["The barrier for hopping spans 0.162 eV among these 4 methods, or 39% of their mean size.", "The adsorption energy spans 0.508 eV among these 4 methods, or 20% of their mean size.", "They agree on the sign of each energy that more than one of them gives."], "rates_per_second": {"about": "At 25, 100, 250 and 400 °C, for crossing one copy of that saddle from the site that its barrier counts from, by transition-state theory with no tunnelling or recrossing. Every method takes r²SCAN+rVV10's prefactors, which treat the adatom alone, on a held slab, as a quantum harmonic oscillator. The prefactors haven't been checked against measurements, and an error of 0.1 eV in a barrier changes a rate 49-fold at 25 °C and 5.6-fold at 400 °C.", "hopping, in the easiest direction": {"prefactor": "4.2e12, 4.1e12, 4.1e12, 4.1e12 (from vibrations of 3.2, 3.2 and 4.5 THz at the site, and 2.8 and 4.0 THz across the saddle)", "r²SCAN+rVV10": "3.2e5, 8.5e6, 3.6e8, 2.9e9", "rev-vdW-DF2": "1.2e6, 2.5e7, 7.7e8, 5.2e9", "PBEsol": "1.4e4, 6.9e5, 6.0e7, 7.2e8", "HSE06": "7.5e6, 1.1e8, 2.2e9, 1.2e10", "fastest_over_slowest": "5.5e2, 1.5e2, 36, 16"}}, "routes_in_r²SCAN+rVV10": {"barrier for hopping, in the easiest direction": "Routes of this height span the whole plane. On the corrected potential one of them has 2 moves, of 1.8 and 1.8 Å, and advances by (3.2, 0.0) Å."}, "sites_and_saddles_in_r²SCAN+rVV10": {"lowest site": {"place": "the site above Mo", "nearest_neighbours_A": "3 S at 2.32, 1 Mo at 2.80", "height_over_the_clean_slab's_outermost_atom_A": 1.31, "most_displaced_atom_of_the_slab": "S, by 0.13 Å", "adatom's_Bader_charge_e": 0.22, "adatom's_Hirshfeld_moment_muB": 0.0, "highest_filled_and_lowest_empty_level_at_the_sampled_k_points_from_the_vacuum_eV": {"r²SCAN+rVV10": [-5.69, -3.91], "HSE06+D3(BJ)": [-5.99, -3.75]}, "atoms_around_the_adatom_A": "Pd 0.00 0.00 0.00; S 1.68 0.97 -1.26; S -1.68 0.97 -1.26; S 0.00 -1.95 -1.26; Mo 0.00 0.00 -2.80; S 0.00 3.67 -1.32; S 3.18 -1.84 -1.32; S -3.18 -1.84 -1.32"}, "saddle of the hop": {"energy_over_the_lowest_site_eV": 0.421, "place": "0.5 Å from a hexagon's centre", "nearest_neighbours_A": "2 S at 2.30", "height_over_the_clean_slab's_outermost_atom_A": 1.61, "most_displaced_atom_of_the_slab": "S, by 0.04 Å", "adatom's_Bader_charge_e": 0.22, "adatom's_Hirshfeld_moment_muB": 0.0, "highest_filled_and_lowest_empty_level_at_the_sampled_k_points_from_the_vacuum_eV": {"r²SCAN+rVV10": [-5.45, -3.92], "HSE06+D3(BJ)": [-5.76, -3.75]}, "adatom's_rough_share_of_the_motion_along_the_path": 0.97, "atoms_around_the_adatom_A": "Pd 0.00 0.00 0.00; S -1.62 -0.41 -1.58; S 1.62 -0.41 -1.58; S 0.00 2.31 -1.60; Mo 0.00 -1.34 -3.15; S 0.00 -3.18 -1.60; Mo -1.59 1.40 -3.16; Mo 1.59 1.40 -3.16"}, "other site 1": {"energy_over_the_lowest_site_eV": 0.377, "place": "a hexagon's centre", "nearest_neighbours_A": "3 S at 2.37", "height_over_the_clean_slab's_outermost_atom_A": 1.5, "most_displaced_atom_of_the_slab": "S, by 0.04 Å", "adatom's_Bader_charge_e": 0.24, "adatom's_Hirshfeld_moment_muB": 0.0, "highest_filled_and_lowest_empty_level_at_the_sampled_k_points_from_the_vacuum_eV": {"r²SCAN+rVV10": [-5.6, -3.95]}, "atoms_around_the_adatom_A": "Pd 0.00 0.00 0.00; S 0.00 1.86 -1.48; S 1.61 -0.93 -1.48; S -1.61 -0.93 -1.48; Mo 1.59 0.92 -3.04; Mo -1.59 0.92 -3.04; Mo 0.00 -1.84 -3.04; S 3.18 1.83 -1.49; S -3.18 1.83 -1.49; S 0.00 -3.67 -1.50"}}, "clean_surface": {"band_edges_on_a_Γ_centred_3x3_mesh_from_the_vacuum_eV": {"r²SCAN+rVV10": [-6.16, -4.39], "HSE06+D3(BJ)": [-6.38, -4.23]}, "the_same_at_the_k_points_of_the_adatom's_runs,_which_can_miss_the_edges": {"r²SCAN+rVV10": [-6.16, -4.21], "HSE06+D3(BJ)": [-6.42, -4.01]}}, "free_atom": {"moment_muB": {"r²SCAN+rVV10": 0.0, "rev-vdW-DF2": 0.0, "PBEsol": 0.0, "HSE06+D3(BJ)": 0.0}}, "run_times": ["r²SCAN+rVV10 scan of a sheet's lattice constant in the DFT code (3 atoms): 13 s on 8 vCPUs (AMD EPYC).", "r²SCAN+rVV10 relaxation of a clean slab (48 atoms): 111 s on 16 vCPUs (AMD EPYC).", "search for sites and paths on the learned potential PET-MAD-S v1.6.0 (49 atoms): 69 s on 8 vCPUs (AMD EPYC).", "r²SCAN+rVV10 single points that steer the search in the DFT code, 5 runs (49 atoms): 65 to 247 s each on 16 vCPUs (AMD EPYC 9755, Intel Xeon, Intel Xeon 6975P-C).", "search for sites and paths on the learned potential PET-OMAD-S v1.0.0, corrected to the DFT points so far, 3 runs (49 atoms): 69 to 112 s each on 8 vCPUs (AMD EPYC, Intel Xeon).", "r²SCAN+rVV10 points that settle a minimum, and its search for lower states, in the DFT code, 2 runs (49 atoms): 369 to 393 s each on 16 vCPUs (AMD EPYC 9755, Intel Xeon).", "r²SCAN+rVV10 points that settle a saddle, and its search for lower states, in the DFT code (49 atoms): 143 s on 16 vCPUs (AMD EPYC).", "r²SCAN+rVV10 single point of a clean slab, with the search for lower states, in the DFT code (48 atoms): 105 s on 16 vCPUs (AMD EPYC).", "r²SCAN+rVV10 states of a free atom in the DFT code (1 atoms): 108 s on 8 vCPUs (AMD EPYC).", "r²SCAN+rVV10 single point of a clean slab, for its band edges, in the DFT code (48 atoms): 6 s on one H200.", "r²SCAN+rVV10 single points for the adatom's vibrations in the DFT code, 2 runs (49 atoms): 109 to 131 s each on 16 vCPUs (AMD EPYC, Intel Xeon).", "rev-vdW-DF2 scan of a sheet's lattice constant in the DFT code (3 atoms): 16 s on 8 vCPUs (AMD EPYC).", "rev-vdW-DF2 relaxation of a clean slab, 2 runs (48 atoms): 12 to 43 s each on 16 vCPUs (AMD EPYC).", "rev-vdW-DF2 single point of a clean slab, with the search for lower states, in the DFT code (48 atoms): 37 s on 16 vCPUs (AMD EPYC).", "rev-vdW-DF2 states of a free atom in the DFT code (1 atoms): 28 s on 8 vCPUs (AMD EPYC).", "rev-vdW-DF2 points that settle a minimum, and its search for lower states, in the DFT code (49 atoms): 79 s on 16 vCPUs (AMD EPYC).", "rev-vdW-DF2 points that settle a saddle, and its search for lower states, in the DFT code (49 atoms): 139 s on 16 vCPUs (Intel Xeon).", "PBEsol scan of a sheet's lattice constant in the DFT code (3 atoms): 12 s on 8 vCPUs (AMD EPYC).", "PBEsol relaxation of a clean slab, 2 runs (48 atoms): 7 to 41 s each on 16 vCPUs (AMD EPYC).", "PBEsol single point of a clean slab, with the search for lower states, in the DFT code (48 atoms): 29 s on 16 vCPUs (AMD EPYC).", "PBEsol states of a free atom in the DFT code (1 atoms): 14 s on 8 vCPUs (AMD EPYC).", "PBEsol points that settle a minimum, and its search for lower states, in the DFT code (49 atoms): 70 s on 16 vCPUs (AMD EPYC).", "PBEsol points that settle a saddle, and its search for lower states, in the DFT code (49 atoms): 93 s on 16 vCPUs (Intel Xeon).", "HSE06+D3(BJ) single point of a clean slab, with the search for lower states, in the DFT code (48 atoms): 26 s on one H100.", "HSE06+D3(BJ) states of a free atom in the DFT code (1 atoms): 29 s on 8 vCPUs (AMD EPYC).", "HSE06+D3(BJ) single point of a clean slab, for its band edges, in the DFT code (48 atoms): 9 s on one H100.", "HSE06+D3(BJ) single points, with the search for lower states, in the DFT code (49 atoms): 36 s on one H100."]}